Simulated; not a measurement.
{"formula": "Rb3LiCu2Br8", "space_group": "C2/m", "property": "orbital make-up of the electronic states", "method": {"name": "r²SCAN+U+rVV10 (U = 3 eV on Cu), with Löwdin's projections of the states", "program": "our DFT code", "known_error": "In our tests on eleven compounds of Cr to Ni, VASP's U, which acts on other orbitals than our DFT code's, gave the d states 1 to 9 points more of the valence edge, in one made the lowest empty state another band's, and moved the d states' centre up by up to 0.4 eV and the anion's p down by up to 0.6 in the five where those were compared, while another choice of orbitals often changes a share by 10 to 60% of itself."}, "notes": ["Our DFT code projects the states on free atoms' orbitals, made orthogonal by Löwdin's method, and our own script averages over energy, so counts and shares are approximate.", "A shell's centre is the mean energy of the middle 80% of its filled states, over all its element's atoms, and its marks are the means around their 10% and 90% points. Its count includes its share of the bonds, so a formally empty shell has one too.", "Energies are from the valence-band top, and states are counted down to −12 eV, or −17 for Rb 4p and Br 4p. A shell may have gaps between its marks, so its centre is a mean and needn't be a level. Weight in a distant band can pull a mark far out, and the centre too.", "The U lowers the filled states of the shell that it acts on and raises the empty ones, so these figures depend on its size.", "The shares of the highest filled and the lowest empty state are means over any states that are degenerate with them. Those within 0.3 eV can differ, since a flatter band nearby can outweigh that state.", "The rest of the states lies in shells that aren't named, such as most elements' outer s, or in no orbital, as between the atoms. Most metals' empty p shells aren't projected on, so their neighbours' counts and shares take in part of that weight.", "These states are calculated without spin–orbit coupling, which would split Br 4p and Rb 4p.", "The remaining notes are on the crystal's structure and ground state.", "In our tests on five chlorides and bromides, the gap in r²SCAN with a U was up to 1.5 eV too narrow.", "r²SCAN+U+rVV10 can choose the wrong magnetic order, or give one to a crystal that really has none."], "caution": "The crystal's structure or ground state is in some doubt; see the notes after the results.", "structure": {"cell": {"a": 12.757, "b": 7.28, "c": 9.454, "beta": 90.08}, "sites": [["Rb", "2a", 0, 0, 0], ["Rb", "4i", 0.3348, 0, 0.3816], ["Li", "2c", 0, 0, 0.5], ["Cu", "4i", 0.331, 0, 0.7979], ["Br", "4i", 0.1612, 0, 0.661], ["Br", "4i", 0.2907, 0, 0.0359], ["Br", "8j", 0.0756, 0.2552, 0.3052]], "relaxed_in": "r²SCAN+U+rVV10 (U = 3 eV on Cu)", "starting_structure": "a calculated one from the Alexandria database"}, "values": {"filled_shells": {"Rb 4p": {"electrons_per_atom": 6.0, "centre_eV": -9.51, "lower_mark_eV": -9.6, "upper_mark_eV": -9.5}, "Cu 3d": {"electrons_per_atom": 9.5, "centre_eV": -3.25, "lower_mark_eV": -4.4, "upper_mark_eV": -1.1}, "Br 4p": {"electrons_per_atom": 5.6, "centre_eV": -1.57, "lower_mark_eV": -3.6, "upper_mark_eV": -0.5}}, "shares_within_0.3_eV_of_the_valence_band_top_percent": {"Br 4p": 84, "Cu 3d": 14, "the rest": 2}, "shares_within_0.3_eV_of_the_conduction_band_bottom_percent": {"Br 4p": 55, "Cu 3d": 43, "the rest": 2}, "shares_of_the_highest_filled_state_percent": {"Br 4p": 84, "Cu 3d": 15, "the rest": 1}, "shares_of_the_lowest_empty_state_percent": {"Br 4p": 50, "Cu 3d": 48, "the rest": 2}}, "ground_state": {"method": "r²SCAN+U+rVV10", "program": "our DFT code", "energy_above_hull_meV_per_atom": 61, "magnetic_order": "antiferromagnetic"}, "notes_on_the_results": {"notes": ["The highest energy at which Rb 4p holds most of the states is −9.45 eV, and the next band begins 4.60 eV above that.", "The remaining notes are on the crystal's structure and ground state.", "The crystal's relaxation began in space group P-3m1 with 14 atoms in the primitive cell, and didn't keep that symmetry.", "The electrons with a U may settle in several states, and this is the lowest that a search found in this cell."]}, "run_times": {"this_property": ["Our DFT code, r²SCAN+U+rVV10 single point with density of states (28 atoms, 45 k-points, 324-point k-mesh for the density of states, spin-polarised): 6.1 min on 16 vCPUs (Intel Xeon)."]}}